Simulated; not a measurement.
{"formula": "PbGa2O4", "space_group": "Ama2", "property": "large polarons", "method": {"name": "r²SCAN, by Fröhlich's model and Feynman's solution of it, from the band masses, the Born charges and the vibrations at Γ", "program": "dft", "known_error": "In our tests on six simple semiconductors and halides, the electrons' coupling lay within 20% of the value that follows from measurements in five (listed by Devreese, arXiv:cond-mat/0004497) and was half of it in CuCl (whose measured phonon we took from memory), and holes, edges of d or f bands and compounds of Pb, Bi or Po weren't tested."}, "notes": ["Spin–orbit coupling is left out. Where an edge is made of the levels of Pb, other than s levels, it can change that carrier's mass severalfold, and the other values change with the mass.", "Masses are in electron masses, at the polar phonons' energy from each band edge, and α is the Fröhlich coupling. The model leaves out short-range forces, which can trap a carrier whatever its α.", "Here k is in the reciprocal vectors of the cell that is given.", "The remaining notes are on the crystal's structure and ground state.", "The gap in r²SCAN is typically 20 to 30% too narrow, by our tests.", "With spin–orbit coupling a gap in r²SCAN is usually too narrow, so it needn't be nearer the real one than the gap without."], "values": {"electron_frohlich_coupling": 4.69, "electron_polaron_binding_meV": 186, "electron_polaron_mass_m_e": null, "hole_frohlich_coupling": null, "hole_polaron_binding_meV": null, "hole_polaron_mass_m_e": null, "mean_longitudinal_polar_phonon_meV": 37}, "structure": {"cell": {"a": 8.587, "b": 9.433, "c": 5.236}, "sites": [["Pb", "4b", 0.25, 0.028, 0], ["Ga", "8c", 0.0524, 0.1726, 0.4635], ["O", "4a", 0, 0, 0.3268], ["O", "4b", 0.25, 0.1898, 0.3223], ["O", "8c", 0.0608, 0.1839, 0.8125]], "relaxed_in": "r²SCAN", "starting_structure": "a measured one from the Crystallography Open Database"}, "ground_state": {"method": "r²SCAN", "program": "dft", "energy_above_hull_meV_per_atom": 1, "magnetic_order": "none"}, "notes_on_the_results": {"notes": ["ε∞ is 3.86 and ε₀ is 18.3, and 1/ε∞ − 1/ε₀, as a mean over directions, is 0.197. The longitudinal polar modes that screen most lie between 11 and 90 meV. One mean stands for them only roughly.", "Electrons, at the zone-boundary point k = (0, 0.5, 0.5): the conductivity mass is 1.2, and α uses ⟨√m⟩² = 1.3. Summed over the polar modes, α is 4.69, and with a mean phonon of 37 meV the length √(ħ/2mω) is 9.0 Å. The polaron is bound by 186 meV, and its mass is 5.2. With the band's anisotropy, the coupling adds to the polaron's mass, to first order, as α = 5.78 would in a round band. By direction and band, the masses run from about 0.69 to 14 or more, so one mass stands for them only roughly. The polaron's mass counts as no value, since at so strong a coupling it rises steeply with any error in α, and the carrier may trap itself. Another valley at the zone-boundary point k = (0, 1, 0), 0.08 eV further from the gap, is left out.", "Holes, at the zone-boundary point k = (0.5, 0.5, 0.5): the conductivity mass is 2.4, and α uses ⟨√m⟩² = 3.8. Summed over the polar modes, α is 8.35, and with a mean phonon of 37 meV the length √(ħ/2mω) is 5.2 Å. The polaron is bound by 379 meV, and its mass is 200. With the band's anisotropy, the coupling adds to the polaron's mass, to first order, as α = 11.49 would in a round band. By direction and band, the masses run from about 1.6 to 44 or more, so one mass stands for them only roughly. The polaron's binding and mass are unsure, since so strongly coupled a carrier may well trap itself and hop, which a large polaron's model doesn't describe. Many carriers would lie further from the edge than the band was followed, so the conductivity mass and the polaron's mass are rough. None of these numbers for the holes counts as a value, since in some directions their band turns back short of the energy at which its mass is fitted, so that the fitted masses jump from one direction to the next, and since in r²SCAN another valley at the zone-boundary point k = (0, 0.5, 0.5), or a flat stretch of the band, lies within 0.05 eV of their edge, and the model leaves that out.", "Each band within 0.12 eV of an edge is calculated out to 0.4 Å⁻¹ from it, and interpolated smoothly between the calculated directions. The conductivity mass is from the carriers' mean squared speed in those bands, by Boltzmann's weights. Their kT is set to two fifths of the phonons' energy, so that a parabolic band's current would be carried at that energy.", "For the coupling and the range of masses, a band is taken as a parabola in each direction, which understates α and the polaron's mass where it flattens further out. Where it doesn't reach the phonons' energy, the parabola is fitted where it comes nearest to that, and is rough. In the coupling, a split-off band counts by its Boltzmann factor at 300 K, or is left out if it's over 0.04 eV away and flat in some direction. A polaron's mass is the conductivity mass times the factor that Feynman's whole solution gives for the ellipsoid that best fits its band."]}, "run_times": {"this_property": ["r²SCAN DFPT Γ-point phonons, permittivity and Born charges with their ground state (14 atoms, 48 k-points, further k-points of its own for the field's response): 37 s on 16 vCPUs (AMD EPYC).", "r²SCAN single point with band energies, 2 runs (14 atoms, 48 k-points, bands at 105 k-points): 12 to 13 s each on 16 vCPUs (AMD EPYC).", "r²SCAN single point with band energies, 5 runs (14 atoms, 48 k-points): from 10 s (bands at 8 k-points) to 15 s (bands at 13 k-points) on 4 vCPUs (AMD EPYC), summing to 61 s.", "Together these used 21 vCPU-minutes."]}}